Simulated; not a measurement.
{"formula": "Mn2RuZnN", "space_group": "P4/mmm", "property": "orbital make-up of the electronic states", "method": {"name": "r²SCAN, with Löwdin's projections of the states", "program": "our DFT code", "known_error": "In our tests on 61 crystals, our DFT code and VASP agreed within 0.05 eV on a centre and 1 point on a share nine times in ten, but another choice of orbitals often changes a share by 10 to 60% of itself, and typically moves a centre by 0.1 eV, or by 0.3 for an early metal's d and 0.7 for a metal's p."}, "notes": ["Our DFT code projects the states on free atoms' orbitals, made orthogonal by Löwdin's method, and our own script averages over energy, so counts and shares are approximate.", "A shell's centre is the mean energy of the middle 80% of its filled states, over all its element's atoms, and its marks are the means around their 10% and 90% points. Its count includes its share of the bonds, so a formally empty shell has one too.", "What a shell has below the lowest energy that is counted, as in the 2s bands of N, O and F, is left out, so its count can be short.", "In our tests against measurement (in arXiv:1505.05245 and arXiv:2007.11150), r²SCAN put the d states of Zn and Cd 1.6 to 3.2 eV too high.", "Energies are from the Fermi level, and states are counted down to −12 eV, or −17 for Zn 3d. A shell may have gaps between its marks, so its centre is a mean and needn't be a level. Weight in a distant band can pull a mark far out, and the centre too.", "Densities of states are of both spins, and are converged to about 5%, except beside narrow peaks and in dips. Those at the Fermi level are averaged over about 0.1 eV, so beside a steep edge they take in its tail.", "The rest of the states lies in shells that aren't named, such as most elements' outer s, or in no orbital, as between the atoms. Most metals' empty p shells aren't projected on, so their neighbours' counts and shares take in part of that weight.", "The remaining notes are on the crystal's structure and ground state.", "r²SCAN can give a metal moments that are too large, or that the real one lacks, and can choose the wrong order.", "r²SCAN's large moments on Mn made several metals' volumes over 5% too large in our tests."], "structure": {"cell": {"a": 3.892, "c": 4.046}, "sites": [["Mn", "2e", 0, 0.5, 0.5], ["Ru", "1a", 0, 0, 0], ["Zn", "1c", 0.5, 0.5, 0], ["N", "1b", 0, 0, 0.5]], "relaxed_in": "r²SCAN", "starting_structure": "a calculated one from the Alexandria database"}, "values": {"filled_shells": {"Mn 3d": {"electrons_per_atom": 5.6, "centre_eV": -3.19, "lower_mark_eV": -5.9, "upper_mark_eV": -1.2}, "Ru 4d": {"electrons_per_atom": 7.4, "centre_eV": -2.61, "lower_mark_eV": -6.4, "upper_mark_eV": -0.7}, "Zn 3d": {"electrons_per_atom": 10.0, "centre_eV": -7.52, "lower_mark_eV": -7.7, "upper_mark_eV": -7.2}, "N 2p": {"electrons_per_atom": 4.2, "centre_eV": -6.81, "lower_mark_eV": -8.4, "upper_mark_eV": -3.3}}, "states_at_the_fermi_level_per_eV_per_atom": 0.61, "mean_states_per_eV_per_atom_in_ranges_from_the_fermi_level": {"−1.5 to 0 eV": 0.51, "−0.3 to 0 eV": 0.5, "0 to 0.3 eV": 0.67, "0 to 1.5 eV": 0.59}, "shares_at_the_fermi_level_percent": {"Ru 4d": 45, "Mn 3d": 32, "N 2p": 10, "the rest": 13}, "states_at_the_fermi_level_per_eV_per_atom_of_its_element": {"Mn 3d": 0.49, "Ru 4d": 1.37, "Zn 3d": 0.011, "N 2p": 0.3}}, "ground_state": {"method": "r²SCAN", "program": "our DFT code", "energy_above_hull_meV_per_atom": 78, "magnetic_order": "antiferromagnetic"}, "notes_on_the_results": {"notes": ["Within 1.5 eV of the Fermi level the density of states, per eV and atom and averaged over about 0.1 eV, is highest (1.14) at +1.45 eV. Within 1.5 eV of the Fermi level it is lowest (0.23) at +0.75 eV."]}, "run_times": {"this_property": ["Our DFT code, r²SCAN single point with density of states (10 atoms, 405 k-points, 2,312-point k-mesh for the density of states, spin-polarised): 21 s on 16 vCPUs (Intel Xeon)."]}}